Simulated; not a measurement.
{"formula": "V6O7F5", "space_group": "P1", "property": "orbital make-up of the electronic states", "method": {"name": "r²SCAN+U (U = 1 eV on V), with Löwdin's projections of the states", "program": "our DFT code", "known_error": "In our tests on eleven compounds of Cr to Ni, VASP's U, which acts on other orbitals than our DFT code's, gave the d states 1 to 9 points more of the valence edge, in one made the lowest empty state another band's, and moved the d states' centre up by up to 0.4 eV and the anion's p down by up to 0.6 in the five where those were compared, while another choice of orbitals often changes a share by 10 to 60% of itself."}, "notes": ["Our DFT code projects the states on free atoms' orbitals, made orthogonal by Löwdin's method, and our own script averages over energy, so counts and shares are approximate.", "A shell's centre is the mean energy of the middle 80% of its filled states, over all its element's atoms, and its marks are the means around their 10% and 90% points. Its count includes its share of the bonds, so a formally empty shell has one too.", "What a shell has below the lowest energy that is counted, as in the 2s bands of N, O and F, is left out, so its count can be short.", "Energies are from the valence-band top, and states are counted down to −12 eV. A shell may have gaps between its marks, so its centre is a mean and needn't be a level. Weight in a distant band can pull a mark far out, and the centre too.", "The U lowers the filled states of the shell that it acts on and raises the empty ones, so these figures depend on its size.", "The shares of the highest filled and the lowest empty state are means over any states that are degenerate with them. Those within 0.3 eV can differ, since a flatter band nearby can outweigh that state.", "The rest of the states lies in shells that aren't named, such as most elements' outer s, or in no orbital, as between the atoms. Most metals' empty p shells aren't projected on, so their neighbours' counts and shares take in part of that weight.", "The remaining notes are on the crystal's structure and ground state.", "In our tests on oxides, the gap in r²SCAN with a U missed measured ones by 0.5 eV on average, and was about as often too wide as too narrow.", "r²SCAN+U can choose the wrong magnetic order, or give one to a crystal that really has none."], "caution": "The crystal's structure or ground state is in some doubt; see the notes after the results.", "values": {"filled_shells": {"V 3d": {"electrons_per_atom": 3.0, "centre_eV": -2.74, "lower_mark_eV": -6.9, "upper_mark_eV": -0.4}, "O 2p": {"electrons_per_atom": 5.0, "centre_eV": -4.25, "lower_mark_eV": -6.1, "upper_mark_eV": -2.5}, "F 2p": {"electrons_per_atom": 5.6, "centre_eV": -6.86, "lower_mark_eV": -8.0, "upper_mark_eV": -4.9}}, "shares_within_0.3_eV_of_the_valence_band_top_percent": {"V 3d": 78, "O 2p": 18, "F 2p": 3, "the rest": 2}, "shares_within_0.3_eV_of_the_conduction_band_bottom_percent": {"V 3d": 87, "O 2p": 10, "F 2p": 2, "the rest": 2}, "shares_of_the_highest_filled_state_percent": {"V 3d": 77, "O 2p": 18, "F 2p": 3, "the rest": 1}, "shares_of_the_lowest_empty_state_percent": {"V 3d": 90, "O 2p": 9, "F 2p": 1, "the rest": 1}, "other_spins_edge_below_the_valence_band_top_eV": 2.13, "other_spins_edge_above_the_conduction_band_bottom_eV": 1.33, "top_and_bottom_have_opposite_spins": false}, "structure": {"cell": {"a": 4.582, "b": 5.531, "c": 7.644, "alpha": 87.08, "beta": 89.19, "gamma": 89.37}, "sites": [["V", "1a", 0, 0, 0], ["V", "1a", -0.001, 0.6703, 0.3307], ["V", "1a", 0.4433, 0.1926, 0.3404], ["V", "1a", 0.4779, 0.5122, 0.9918], ["V", "1a", 0.4871, 0.8647, 0.6866], ["V", "1a", 0.9447, 0.3292, 0.6533], ["O", "1a", 0.1658, 0.973, 0.2375], ["O", "1a", 0.261, 0.1522, 0.5789], ["O", "1a", 0.2864, 0.8094, 0.9004], ["O", "1a", 0.2848, 0.4752, 0.2252], ["O", "1a", 0.6903, 0.5422, 0.7732], ["O", "1a", 0.7754, 0.3831, 0.4357], ["O", "1a", 0.7813, 0.0541, 0.7739], ["F", "1a", 0.1761, 0.311, 0.9002], ["F", "1a", 0.1859, 0.6456, 0.5685], ["F", "1a", 0.6755, 0.204, 0.1012], ["F", "1a", 0.6684, 0.8812, 0.4384], ["F", "1a", 0.7791, 0.7062, 0.1015]], "relaxed_in": "r²SCAN+U (U = 1 eV on V)", "starting_structure": "a calculated one from the Materials Project"}, "ground_state": {"method": "r²SCAN+U", "program": "our DFT code", "energy_above_hull_meV_per_atom": 29, "magnetic_order": "ferromagnetic"}, "notes_on_the_results": {"notes": ["The remaining notes are on the crystal's structure and ground state.", "The electrons with a U may settle in several states, and this is the lowest that a search found in this cell."]}, "run_times": {"this_property": ["Our DFT code, r²SCAN+U single point with density of states (18 atoms, 168 k-points, 960-point k-mesh for the density of states, spin-polarised): 4.4 min on 16 vCPUs (AMD EPYC)."]}}